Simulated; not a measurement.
{"formula": "MgPd2Al", "space_group": "Fm-3m", "property": "optical response and colour of a metal", "method": {"name": "r²SCAN", "program": "dft", "known_error": "In our tests on 21 metals, its reflectance near 633 nm missed the measured one by 4 percentage points in the median, but by 19 to 28 in copper, TiN and AuAl₂, and in an earlier test by 38 in VN."}, "notes": ["The spectrum is that of independent particles, without local fields or spin–orbit coupling. The free electrons' damping isn't calculated, but taken as 0.1 eV. The transitions between bands are smeared by 0.1 eV, and their lifetimes, which would smooth peaks and dips, are left out.", "A reflectance is a flat surface's at normal incidence, and the colour is that of its mirror reflection in daylight. They and ε are means over polarisations. The film is free-standing and has that mean ε, and the sunlight is AM1.5G. The sphere is far smaller than the wavelength, and a value for a range is a mean over photon energy. The dip is the lowest clear local minimum from 390 to 750 nm, and its place is only rough.", "The lowest plasmon is taken as the first energy at which ε₁ rises through zero with an ε₂ under 2, or under 5 if that zero is sharp. The strongest peak of energy loss can lie far higher. Over 8 eV ε₁ often grazes zero, so the plasmon can be many eV wide, and another zero could have counted. Its energy hasn't been tested against measurement."], "values": {"unscreened_plasma_energy_of_free_electrons_eV": 8.24, "lowest_plasmon_eV": 15.83, "interband_onset_eV": null, "reflectance_percent": {"450 nm": 31, "550 nm": 60, "633 nm": 80, "650 nm": 83}, "permittivity_at_633_nm": {"ε1": -8.6, "ε2": 3.4}, "dip_in_reflectance": {"wavelength_nm": 420, "reflectance_percent": 27}, "interband_ε2": {"0.5 eV": 4.3, "0.75 eV": 2.3, "1 eV": 1.4, "1.25 eV": 1.1, "1.5 eV": 0.97, "2 eV": 2.7, "3 eV": 4.9, "5 eV": 5.9}, "plasmonic_quality_−ε1/ε2_at_633_nm": 2.5, "colour_CIELAB": {"L*": 83, "a*": 4, "b*": 30, "C*": 31}, "sunlight_absorbed_by_an_opaque_piece_percent": 23, "daylight_through_a_10_nm_film_percent": 60, "absorption_of_a_small_sphere_in_water_um2_per_um3": {"400 to 700 nm": 40, "700 to 1350 nm": 1.2}, "mean_interband_ε2_from_800_to_2500_nm": 1.7}, "structure": {"cell": {"a": 6.189}, "sites": [["Mg", "4a", 0, 0, 0], ["Pd", "8c", 0.25, 0.25, 0.25], ["Al", "4b", 0.5, 0.5, 0.5]], "relaxed_in": "r²SCAN", "starting_structure": "a calculated one from the Open Quantum Materials Database"}, "ground_state": {"method": "r²SCAN", "program": "dft", "energy_above_hull_meV_per_atom": 0, "magnetic_order": "none"}, "notes_on_the_results": {"notes": ["The mean ε₁ first rises through zero at 2.81 eV, but with an ε₂ of 4.4 that is too damped to count as a plasmon. With such a loss a zero counts only if its width is under a fifth of its energy, and this one's width is 0.99 eV. The lowest zero that is sharp, or has little loss, is the plasmon at 15.83 eV.", "Up to 8 eV, the mean ε₂ of the transitions between bands has a local peak of 9.8 at 3.8 eV. It is already over 1 at 0.3 eV, the lowest energy that is looked at, so no onset is given. But it falls under 1 higher up. Counting only energies below 5 eV, it stays there longest from 1.39 eV, and that stretch ends at 1.59 eV. A clear window, in which it stays under 1 just above the plasmon, is looked for only where the plasmon lies under 5 eV.", "Between 0.5 and 5 eV, a small sphere of it in water absorbs with its most prominent peak at 2.45 eV, where its cross-section for each volume is 60 μm² per μm³ and ε is −3.0 + 4.4i. The sphere's plasmon needs ε₁ near −3.5 and a small ε₂."]}, "run_times": {"this_property": ["r²SCAN single point with independent-particle optics (4 atoms, 1,024 k-points, 55 bands, k·p interpolation between the k-points): 14 s on 4 vCPUs (AMD EPYC)."]}}